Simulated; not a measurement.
{"formula": "CsKMgH4", "space_group": "Cmcm", "property": "spin–orbit splittings at the band edges", "method": {"name": "r²SCAN with spin–orbit coupling", "program": "dft", "known_error": "In our tests on 11 semiconductors with no atom heavier than tellurium, r²SCAN's split-off energies were typically 5% under the measured ones (in Carrier and Wei, arXiv:cond-mat/0403409), while its gaps are usually too narrow, and its spin splittings have had only one test against measurement (Sakano et al., arXiv:1205.3005)."}, "notes": ["The bands, and so the gap, were made self-consistent with spin–orbit coupling, with no atom moved.", "The crystal has an inversion, which with time reversal keeps every level twofold, so no band's spins are split.", "Coordinates of k are in the reciprocal axes of the conventional cell.", "The remaining notes are on the crystal's structure and ground state.", "The gap in r²SCAN is typically 20 to 30% too narrow, by our tests."], "structure": {"cell": {"a": 5.906, "b": 14.502, "c": 5.89}, "sites": [["Cs", "4c", 0, 0.096, 0.25], ["K", "4c", 0, 0.3788, 0.25], ["Mg", "4c", 0, 0.749, 0.25], ["H", "4c", 0, 0.6117, 0.25], ["H", "4c", 0, 0.8823, 0.25], ["H", "8d", 0.25, 0.25, 0]], "relaxed_in": "r²SCAN", "starting_structure": "a calculated one from the Alexandria database"}, "values": {"r²SCAN_gap_without_the_coupling_eV": 3.45, "r²SCAN_gap_with_the_coupling_eV": 3.44, "valence_top_at": "near k = (0.47, 0, 0.49)", "conduction_bottom_at": "near k = (0.49, 0, 0)", "valence_spin_splitting_meV": 0, "valence_spin_splitting_coefficient_α_eV_Å": 0, "conduction_spin_splitting_meV": 0, "conduction_spin_splitting_coefficient_α_eV_Å": 0}, "ground_state": {"method": "r²SCAN", "program": "dft", "energy_above_hull_meV_per_atom": 21, "magnetic_order": "none"}, "notes_on_the_results": {"notes": ["Without the coupling, neither edge is a threefold level that lies clear of the other bands, so no split-off energy is given."]}, "run_times": {"this_property": ["r²SCAN+SOC single point with band energies (14 atoms, 36 k-points, with a search for the band edges over many further k-points): 13 s on 16 vCPUs (Intel Xeon)."]}}